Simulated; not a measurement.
{"formula": "CaVF6", "space_group": "C2/m", "property": "a calculation that gave no result", "of": {"calculation": "magnetocrystalline anisotropy", "settings": {"functional": "r2SCAN", "self-consistent": false}}, "method": {"name": "magnetocrystalline anisotropy, for the crystal as relaxed in r²SCAN+U (U = 1 eV on V)", "program": "dft"}, "notes": ["The remaining notes are on the crystal's structure and ground state.", "In our tests on five chlorides and bromides, the gap in r²SCAN with a U was up to 1.5 eV too narrow. We have tested no fluoride, whose gap may be several eV too narrow.", "r²SCAN+U can choose the wrong magnetic order, or give one to a crystal that really has none.", "A U can give moments to a compound with one d electron that really has none, as it does the metal SrVO₃, and VO₂, whose ions really pair."], "caution": "The crystal's structure or ground state is in some doubt; see the notes after the results.", "structure": {"cell": {"a": 9.692, "b": 5.831, "c": 5.559, "beta": 125.15}, "sites": [["Ca", "2a", 0, 0, 0], ["V", "2d", 0, 0.5, 0.5], ["F", "4i", 0.2748, 0, 0.3705], ["F", "8j", 0.0464, 0.274, 0.767]], "relaxed_in": "r²SCAN+U (U = 1 eV on V)", "starting_structure": "a calculated one from the Open Quantum Materials Database"}, "ground_state": {"method": "r²SCAN+U", "program": "dft", "energy_above_hull_meV_per_atom": 0, "magnetic_order": "ferromagnetic", "kind_of_order_is_decided_in_this_method": false}, "notes_on_the_results": {"notes": ["The anisotropy is not settled, since second variation couldn't be solved, and self-consistent runs alone aren't made for an order of so low a symmetry. The finest k-mesh has 125 points, with a smearing of 0.05 eV.", "The remaining notes are on the crystal's structure and ground state.", "The crystal's relaxation moved far from the starting structure.", "The magnetic order is undecided, since the lowest states are too close to rank with confidence.", "The gap depends on the order: in r²SCAN+U and on the same k-points, another state, with opposed spins and no net moment, has a gap that is 0.06 eV wider."]}, "run_times": {"this_calculation": ["r²SCAN single point with force-theorem magnetic anisotropy, stopped by an error (8 atoms, 4×4×4 k-mesh, spin-polarised): 11 s on 16 vCPUs (Intel Xeon).", "r²SCAN single point, 2 runs (8 atoms, spin-polarised): 13 s (4×4×4 k-mesh) and 17 s (5×5×5 k-mesh) on 4 vCPUs.", "pymatgen, Ewald sums of magnetic dipoles: 1 s on 4 vCPUs (AMD EPYC).", "Together these used 5.0 vCPU-minutes."]}}